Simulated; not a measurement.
{"formula": "Ta5SnB2", "space_group": "I4/mcm", "property": "relaxed structure and formation energy", "method": {"name": "r²SCAN", "program": "dft", "known_error": "On alloys and other crystals with few anions or none in our tests, it missed measured formation enthalpies by 0.05 eV per atom and volumes by 1.5% on average. Its competing phases and elements may have used any of our builds. Put on one zero, their energies agreed within 0.13 meV per atom in nine of ten, but about one magnetic run in fifty ended in another state."}, "notes": ["A learned potential took the relaxation's first steps, and DFT finished it. No distortion of lower symmetry was looked for, except any that an order of spins or orbitals brings, so the crystal may be unstable against one.", "The values with spin–orbit coupling rest on a further run, with no atom moved. All the others leave it out.", "The hull is built from a list of measured and predicted phases of these elements, in the same method. Most of those were relaxed by a learned potential and then loosely by DFT, which in a few left the potential's cell as it was.", "In our tests the cohesive energies of 22 transition metals missed by 0.4 eV per atom on average, and a compound carries its elements' errors in proportion.", "The states at the Fermi level are averaged over about 0.1 eV.", "A label such as Ta1 counts that element's sites, in the structure's order.", "Our list of phases has no other structure of this formula, so none was compared.", "r²SCAN puts grey tin, the reference for Sn, about 0.1 eV per atom too far below white tin, the metal (against the real difference in Mehl et al., arXiv:2010.07168). So a metal's formation energy can be about 0.1 eV too high for each Sn atom, as our fit to measured intermetallics also finds, with a wide scatter. That changes its energy above the hull only where elemental Sn is a competing phase."], "values": {"formation_energy_eV_per_atom": -0.434, "energy_above_hull_meV_per_atom": 57, "cohesive_energy_eV_per_atom": 7.36, "band_gap_eV": 0.0, "states_at_fermi_level_per_eV_per_atom": 0.33, "unenhanced_sommerfeld_coefficient_mJ_per_K2_per_mol_of_atoms": 0.79, "density_g_per_cm3": 14.35, "volume_Å3_per_atom": 15.12, "magnetic_order": "none", "formation_energy_with_spin_orbit_eV_per_atom": -0.444, "band_gap_with_spin_orbit_eV": 0.0, "states_at_fermi_level_with_spin_orbit_per_eV_per_atom": 0.35, "dimensions_of_bonding": 3, "is_polar": false, "nearest_neighbours_Å": {"B–B": 2.3, "Ta–B": 2.43, "Ta–Sn": 2.78}, "neighbours": {"Ta1": "4 B at 2.51 Å, 8 Ta at 2.85 Å and 2 Sn at 2.98 Å", "Ta2": "3 B (2 at 2.43 and 1 at 2.45 Å), 2 Sn at 2.78 Å and 11 Ta at 2.85 to 3.52 Å", "Sn": "10 Ta (8 at 2.78 and 2 at 2.98 Å)", "B": "1 B at 2.30 Å and 8 Ta (4 at 2.43, 2 at 2.45 and 2 at 2.51 Å)"}, "lowest_mixture_of_other_formulas": [{"formula": "Ta3B2", "space_group": "P4/mbm", "share_of_atoms": 0.625, "formation_energy_eV_per_atom": -0.741, "structure_is_from": "the Materials Project"}, {"formula": "Ta13Sn3", "space_group": "Pmmm", "share_of_atoms": 0.308, "formation_energy_eV_per_atom": -0.091, "structure_is_from": "our own calculations"}, {"formula": "Sn", "share_of_atoms": 0.067}], "energy_above_that_mixture_meV_per_atom": 57}, "structure": {"cell": {"a": 6.37, "c": 11.922}, "sites": [["Ta", "4c", 0, 0, 0], ["Ta", "16l", 0.1622, 0.6622, 0.1305], ["Sn", "4a", 0, 0, 0.25], ["B", "8h", 0.3722, 0.8722, 0]], "relaxed_in": "r²SCAN", "before_relaxation": {"source": "a calculated one from the Alexandria database", "space_group": "I4/mcm", "cell": {"a": 6.415, "c": 11.963}, "sites": [["Ta", "4c", 0, 0, 0], ["Ta", "16l", 0.1609, 0.6609, 0.1299], ["Sn", "4a", 0, 0, 0.25], ["B", "8h", 0.369, 0.869, 0]]}}, "notes_on_the_results": {"notes": ["The formation energy is relative to bcc Ta, grey Sn and α-rhombohedral B.", "The relaxed crystal is itself among the listed phases, one built by analogy with a form of Ta₅GeB₂.", "No lower state came from starting with parallel spins."]}, "run_times": {"relaxation_and_ground_state": ["The learned potential PET-MAD, first guess at the structure, which DFT may not use (16 atoms): 13 s on 4 vCPUs (Intel Xeon).", "r²SCAN single point, 5 runs (16 atoms): from 9 s (147 k-points, light settings) to 57 s (432 k-points) on 4 vCPUs (AMD EPYC), summing to 2.3 min.", "r²SCAN relaxation, 2 runs (16 atoms): 9 s (144 k-points, 6 steps) and 9 s (432 k-points, 4 steps) on 16 vCPUs (AMD EPYC).", "r²SCAN single point with band energies (16 atoms, 200 k-points, bands at 100 k-points): 12 s on 16 vCPUs (AMD EPYC).", "r²SCAN single point with density of states (16 atoms, 75 k-points, 600-point k-mesh for the density of states): 8 s on 16 vCPUs (AMD EPYC).", "r²SCAN+SOC single point with density of states (16 atoms, 75 k-points, 600-point k-mesh for the density of states): 25 s on 16 vCPUs (AMD EPYC).", "Together these used 27 vCPU-minutes."]}}